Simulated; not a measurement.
{"formula": "BeCdGe2P4", "space_group": "I-4", "property": "phonon spectrum", "method": {"name": "harmonic phonons by finite displacements in r²SCAN", "program": "The DFT code for the forces and phonopy 4.13 for the interpolation, with our own scripts for the force constants and sums", "known_error": "In our tests of r²SCAN on insulators without moments, the highest optical frequency at Γ, without any longitudinal shift, was typically 1.3% from the measured one (91 crystals) and the entropy at 298 K 1.2% (62), with nine in ten within about 6 and 4%, but one soft polar mode was 30% too low."}, "notes": ["The force constants are from frozen waves at 4 distinct wavevectors, on a superlattice that is at least 10 Å across.", "The LO–TO splitting is from Born charges and ε∞ found by perturbation theory with r²SCAN.", "The optical frequencies at Γ are without the shift of the longitudinal modes.", "The sums over the modes are given whether or not the crystal survives to each temperature, and leave out anharmonicity and thermal expansion.", "An instability between the calculated wavevectors could be missed, as could a weak one to a uniform strain.", "The Debye temperature is that of a Debye spectrum with the same mean frequency, and can lie far from the usual one, which rests on the sound waves.", "The dispersion's lines are in the reciprocal axes of the conventional cell, and run from Γ up to the wave that doubles the primitive cell. A point with * is interpolated, which is least sure for the lowest branches, and can make a real mode imaginary. At ζ = 0 the longitudinal modes have their shift for that direction.", "Wavevectors q are in the reciprocal axes of the conventional cell.", "The remaining notes are on the crystal's structure and ground state.", "The gap in r²SCAN is typically 20 to 30% too narrow, by our tests."], "values": {"has_imaginary_modes": false, "highest_frequency_cm-1": 529, "optical_frequencies_at_gamma_cm-1": [96, 96, 104, 154, 154, 177, 274, 274, 289, 303, 330, 340, 340, 352, 360, 371, 371, 399, 491, 491, 520], "highest_longitudinal_frequency_at_gamma_cm-1": 529, "frequencies_at_zone_boundary_cm-1": {"q = (1/2, 1/2, 0)": [65, 73, 73, 94, 97, 114, 139, 142, 196, 260, 270, 294, 305, 340, 345, 345, 350, 370, 372, 379, 395, 492, 497, 521], "q = (0, 0, 1)": [69, 69, 82, 101, 101, 129, 129, 141, 161, 230, 281, 281, 335, 342, 344, 345, 345, 372, 375, 375, 398, 496, 496, 528], "q = (1/2, 0, 1/2)": [74, 86, 88, 104, 118, 132, 154, 159, 176, 245, 265, 268, 310, 316, 338, 350, 359, 362, 384, 387, 391, 490, 500, 504]}, "dispersion_cm-1": {"(ζ, 0, 0)": {"ζ = 0": [0, 0, 0, 96, 96, 104, 154, 155, 177, 274, 277, 289, 303, 330, 340, 344, 352, 360, 371, 377, 399, 491, 509, 520], "ζ = 1/4*": [51, 56, 76, 95, 105, 113, 142, 158, 181, 263, 269, 282, 310, 322, 339, 346, 352, 360, 377, 384, 397, 493, 507, 508], "ζ = 1/2*": [73, 85, 89, 107, 121, 127, 148, 161, 178, 251, 258, 271, 307, 319, 339, 350, 361, 361, 383, 388, 391, 490, 500, 505], "ζ = 3/4*": [75, 78, 86, 110, 112, 129, 140, 144, 171, 237, 271, 278, 316, 328, 340, 352, 361, 363, 379, 384, 394, 496, 500, 512], "ζ = 1": [69, 69, 82, 101, 101, 129, 129, 141, 161, 230, 281, 281, 335, 342, 344, 345, 345, 372, 375, 375, 398, 496, 496, 528]}, "(ζ, ζ, 0)": {"ζ = 0": [0, 0, 0, 96, 96, 104, 154, 155, 177, 274, 277, 289, 303, 330, 340, 344, 352, 360, 371, 377, 399, 491, 509, 520], "ζ = 1/8*": [33, 40, 60, 95, 99, 109, 148, 153, 182, 266, 273, 288, 307, 326, 339, 343, 354, 357, 374, 382, 398, 492, 507, 514], "ζ = 1/4*": [57, 72, 86, 96, 105, 120, 136, 149, 187, 251, 270, 288, 311, 324, 340, 345, 352, 359, 376, 390, 394, 494, 505, 506], "ζ = 3/8*": [70, 75, 79, 94, 111, 117, 134, 142, 192, 255, 270, 292, 306, 333, 345, 346, 354, 359, 376, 386, 394, 495, 498, 514], "ζ = 1/2": [65, 73, 73, 94, 97, 114, 139, 142, 196, 260, 270, 294, 305, 340, 345, 345, 350, 370, 372, 379, 395, 492, 497, 521]}, "(0, 0, ζ)": {"ζ = 0": [0, 0, 0, 96, 96, 104, 154, 154, 178, 274, 274, 297, 303, 330, 340, 340, 359, 360, 371, 371, 400, 491, 491, 529], "ζ = 1/4*": [26, 26, 44, 96, 96, 103, 151, 151, 175, 276, 276, 285, 311, 331, 340, 340, 357, 363, 372, 372, 399, 492, 492, 528], "ζ = 1/2*": [48, 48, 78, 98, 98, 106, 142, 142, 167, 265, 279, 279, 322, 333, 343, 343, 354, 368, 373, 373, 398, 493, 493, 528], "ζ = 3/4*": [64, 64, 83, 100, 100, 129, 133, 133, 160, 243, 281, 281, 333, 334, 345, 345, 350, 371, 374, 374, 398, 495, 495, 528], "ζ = 1": [69, 69, 82, 101, 101, 129, 129, 141, 161, 230, 281, 281, 335, 342, 344, 345, 345, 372, 375, 375, 398, 496, 496, 528]}}, "density_of_states": {"bin_width_cm-1": 40, "percent_of_modes": [0, 8, 14, 10, 5, 0, 11, 6, 16, 17, 0, 0, 12, 0]}, "mean_frequency_cm-1": 272, "mean_frequency_by_element_cm-1": {"Be": 449, "Cd": 114, "Ge": 195, "P": 306}, "debye_temperature_of_the_mean_frequency_K": 522, "widest_gap_cm-1": 90, "branch_groups": [{"branches": 9, "range_cm-1": [0, 204], "kinetic_energy_percent": {"Ge": 46, "Cd": 29, "P": 23}}, {"branches": 12, "range_cm-1": [230, 400], "kinetic_energy_percent": {"P": 78, "Ge": 15}}, {"branches": 3, "range_cm-1": [490, 529], "kinetic_energy_percent": {"Be": 80, "P": 20}}], "zero_point_energy_meV_per_atom": 50.6, "vibrational_free_energy_meV_per_atom": {"50 K": 50, "100 K": 48, "200 K": 36, "298 K": 14, "600 K": -90, "1000 K": -285}, "vibrational_entropy_J_per_K_mol_atoms": {"50 K": 2.2, "100 K": 7.0, "200 K": 16.7, "298 K": 24.6, "600 K": 40.5, "1000 K": 52.9}, "isochoric_heat_capacity_J_per_K_mol_atoms": {"50 K": 4.5, "100 K": 10.1, "200 K": 17.8, "298 K": 21.1, "600 K": 23.9, "1000 K": 24.5}, "isochoric_specific_heat_at_298_K_J_per_g_K": 0.433, "mean_on_site_force_constant_N_per_m": {"Be": 113, "Cd": 125, "Ge": 211, "P": 190}, "rms_displacement_along_one_axis_at_298_K_Å": {"Be": 0.096, "Cd": 0.097, "Ge": 0.079, "P": 0.081}, "rms_displacement_along_one_axis_at_0_K_Å": {"Be": 0.07, "Cd": 0.041, "Ge": 0.04, "P": 0.047}, "rms_displacement_by_axis_at_298_K_Å": {"Be": {"c": 0.095, "perpendicular to c": 0.096}, "Cd": {"c": 0.099, "perpendicular to c": 0.097}, "Ge": {"c": 0.077, "perpendicular to c": 0.08}, "P": {"c": 0.081, "perpendicular to c": 0.082}}}, "structure": {"cell": {"a": 5.444, "c": 10.735}, "sites": [["Be", "2a", 0, 0, 0], ["Cd", "2c", 0, 0.5, 0.25], ["Ge", "2b", 0, 0, 0.5], ["Ge", "2d", 0, 0.5, 0.75], ["P", "8g", 0.2247, 0.2538, 0.8854]], "relaxed_in": "r²SCAN", "starting_structure": "a calculated one from the Open Quantum Materials Database"}, "ground_state": {"method": "r²SCAN", "program": "dft", "energy_above_hull_meV_per_atom": 44, "magnetic_order": "none"}, "notes_on_the_results": {"notes": ["The zone's boundary is listed only where a wave doubles the cell. The softest mode there has 68% of its kinetic energy on Cd, 17% on P and 15% on Ge, and moves the atoms mostly perpendicular to c. Cd moves furthest."]}, "run_times": {"this_property": ["r²SCAN single point, 15 runs (8 atoms, 128 k-points): 14 to 22 s each on 4 vCPUs (AMD EPYC), summing to 4.7 min.", "r²SCAN single point, 44 runs (16 atoms, 64 k-points): 9 to 22 s each on 16 vCPUs (AMD EPYC), summing to 9.4 min.", "r²SCAN DFPT permittivity and Born charges with their ground state (8 atoms, 5×5×5 k-mesh, further k-points of its own for the field's response): 48 s on 4 vCPUs (Intel Xeon 6975P-C).", "phonopy, phonon spectrum and thermal properties from given force constants (8 atoms): 4 s on 4 vCPUs (AMD EPYC).", "phonopy, phonon density of states from given force constants (8 atoms): 3 s on 4 vCPUs (AMD EPYC).", "phonopy, phonon dispersion from given force constants (8 atoms): 1 s on 4 vCPUs (AMD EPYC).", "Together these used 2.9 vCPU-hours."]}}